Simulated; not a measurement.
{"formula": "InAlSb2", "space_group": "R3m", "property": "band gap under pressure", "method": {"name": "r²SCAN+rVV10, from cells of slightly less and more volume with the shape and atoms relaxed, at 0 K", "program": "dft", "known_error": "In our tests of r²SCAN on nine mostly stiff crystals without moments, the gap's dE/d ln V was on average 1.0 eV from the measured one and its dE/dP 7 meV per GPa, though a soft crystal's error per GPa can be many times that."}, "notes": ["The slopes leave out spin–orbit coupling, which can change them.", "The remaining notes are on the crystal's structure and ground state.", "Without spin–orbit coupling, a narrow gap in r²SCAN+rVV10 of a compound of Sb, Te, Hg or Tl can be too wide as well as too narrow.", "With spin–orbit coupling a gap in r²SCAN+rVV10 is usually too narrow, so it needn't be nearer the real one than the gap without."], "structure": {"cell": {"a": 4.48, "c": 21.959}, "sites": [["In", "3a", 0, 0, 0], ["Al", "3a", 0, 0, 0.4989], ["Sb", "3a", 0, 0, 0.1285], ["Sb", "3a", 0, 0, 0.6199]], "relaxed_in": "r²SCAN+rVV10", "starting_structure": "a calculated one from the Alexandria database"}, "values": {"gap_slope_with_pressure_meV_per_GPa": null, "gap_slope_with_log_volume_eV": null, "least_direct_gap_slope_with_log_volume_eV": -6.7, "hydrostatic_bulk_modulus_GPa": 51.2}, "ground_state": {"method": "r²SCAN+rVV10", "program": "dft", "energy_above_hull_meV_per_atom": 15, "band_gap_eV": 0.93, "band_gap_with_spin_orbit_eV": 0.71, "magnetic_order": "none"}, "notes_on_the_results": {"notes": ["With 2% less and more volume (steps of 0.02 in ln V), and the shape and atoms relaxed, the pressure changes by +1.07 and −0.98 GPa, which is a bulk modulus of 51.2 GPa. Each 1% of volume changes a by 0.34% and c by 0.32%.", "The r²SCAN+rVV10 gap changes by +61 meV when squeezed and by −133 meV when stretched. Those make no single slope, as the bottom of the conduction bands moves to another k-point when squeezed. The squeezed side alone gives a dE/d ln V of −3.05 eV and the stretched side −6.67, and neither counts as a result.", "The least direct gap changes by +135 meV when squeezed and by −133 meV when stretched, so its dE/d ln V is −6.70 eV and its dE/dP is 130.8 meV per GPa.", "The remaining notes are on the crystal's structure and ground state.", "The crystal lies 15 meV per atom above another structure of this formula, one from Alexandria in space group I-42d."]}, "run_times": {"this_property": ["r²SCAN+rVV10 relaxation in a fixed cell, 5 runs (4 atoms, 338 k-points): from 8 s (1 step) to 15 s (4 steps) on 4 vCPUs (AMD EPYC), summing to 56 s.", "r²SCAN+rVV10 single point with band energies, 3 runs (4 atoms, bands at 39 k-points): from 5 s (108 k-points) to 6 s (196 k-points) on 4 vCPUs (AMD EPYC), summing to 17 s.", "Together these used 4.9 vCPU-minutes."]}}